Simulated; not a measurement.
{"formula": "LaNiSn", "space_group": "Pnma", "property": "relaxed structure and formation energy", "method": {"name": "r²SCAN", "program": "dft", "known_error": "On alloys and other crystals with few anions or none in our tests, it missed measured formation enthalpies by 0.05 eV per atom and volumes by 1.5% on average. Its competing phases and elements may have used one too. Put on one zero, their energies agreed within 0.13 meV per atom in nine of ten, but about one magnetic run in fifty ended in another state."}, "notes": ["A learned potential took the relaxation's first steps, and DFT finished it. No distortion of lower symmetry was looked for, except any that an order of spins or orbitals brings, so the crystal may be unstable against one.", "The values with spin–orbit coupling rest on a further run, with no atom moved. All the others leave it out.", "The hull is built from a list of measured and predicted phases of these elements, in the same method. Most of those were relaxed by a learned potential and then loosely by DFT, which in a few left the potential's cell as it was.", "In our tests the cohesive energies of 22 transition metals missed by 0.4 eV per atom on average, and a compound carries its elements' errors in proportion.", "The states at the Fermi level are averaged over about 0.1 eV.", "The formation energy is relative to double hcp La, ferromagnetic fcc Ni and grey Sn.", "r²SCAN puts grey tin, the reference for Sn, about 0.1 eV per atom too far below white tin, the metal (against the real difference in Mehl et al., arXiv:2010.07168). So a metal's formation energy can be about 0.1 eV too high for each Sn atom, as our fit to measured intermetallics also finds, with a wide scatter. That changes its energy above the hull only where elemental Sn is a competing phase."], "values": {"formation_energy_eV_per_atom": -0.648, "energy_above_hull_meV_per_atom": 3, "cohesive_energy_eV_per_atom": 4.6, "band_gap_eV": 0.0, "states_at_fermi_level_per_eV_per_atom": 0.68, "unenhanced_sommerfeld_coefficient_mJ_per_K2_per_mol_of_atoms": 1.61, "density_g_per_cm3": 7.81, "volume_Å3_per_atom": 22.43, "magnetic_order": "none", "formation_energy_with_spin_orbit_eV_per_atom": -0.65, "band_gap_with_spin_orbit_eV": 0.0, "states_at_fermi_level_with_spin_orbit_per_eV_per_atom": 0.69, "dimensions_of_bonding": 3, "is_polar": false, "nearest_neighbours_Å": {"Ni–Sn": 2.61, "La–Ni": 2.97}, "neighbours": {"La": "4 Ni (1 at 2.97, 2 at 3.13 and 1 at 3.23 Å), 6 Sn at 3.22 to 3.50 Å and 4 La (2 at 3.63 and 2 at 4.04 Å) [2 more Ni at 3.81 Å]", "Ni": "4 Sn (1 at 2.61, 2 at 2.70 and 1 at 2.75 Å) and 4 La (1 at 2.97, 2 at 3.13 and 1 at 3.23 Å)", "Sn": "4 Ni (1 at 2.61, 2 at 2.70 and 1 at 2.75 Å) and 6 La at 3.22 to 3.50 Å"}, "shortest_distances_of_other_pairs_Å": {"Ni–Ni": 3.74, "Sn–Sn": 3.97}, "lowest_mixture_of_other_formulas": [{"formula": "La4Ni2Sn5", "space_group": "C2/m", "share_of_atoms": 0.638, "formation_energy_eV_per_atom": -0.776, "structure_is_by_analogy": true}, {"formula": "LaNi5", "space_group": "P6/mmm", "share_of_atoms": 0.261, "formation_energy_eV_per_atom": -0.235, "structure_is_from": "the Materials Project"}, {"formula": "La4Sn3", "space_group": "I-43d", "share_of_atoms": 0.101, "formation_energy_eV_per_atom": -0.931, "structure_is_by_analogy": true}], "energy_above_that_mixture_meV_per_atom": 3}, "measured": ["The measured Sommerfeld coefficient is 11.4 mJ/K² per mole of formula units, at low temperatures, from the heat capacity (quoted by Izawa et al., Physical Review B, 1999).", "Measured: Sommerfeld coefficient 3.8 mJ/(K² mol of atoms) (at low temperatures, from the heat capacity).", "Measured: band gap 0 eV (a metal, no gap)."], "structure": {"cell": {"a": 7.856, "b": 4.747, "c": 7.216}, "sites": [["La", "4c", 0.0355, 0.25, 0.1859], ["Ni", "4c", 0.3293, 0.25, 0.9262], ["Sn", "4c", 0.1782, 0.25, 0.6045]], "relaxed_in": "r²SCAN", "before_relaxation": {"source": "a calculated one from the Materials Project", "space_group": "Pnma", "cell": {"a": 7.853, "b": 4.742, "c": 7.219}, "sites": [["La", "4c", 0.0354, 0.25, 0.1855], ["Ni", "4c", 0.3283, 0.25, 0.926], ["Sn", "4c", 0.1781, 0.25, 0.6041]]}}, "notes_on_the_results": {"notes": ["Another structure of this formula, one built by analogy with a form of LaPdSn, in space group P-62m, lies 12 meV per atom above the crystal.", "The relaxed crystal is itself among the listed phases, one from the Materials Project, and the Materials Project or the COD lists a sample in its space group.", "No lower state came from starting with parallel or opposed spins."]}, "run_times": {"relaxation_and_ground_state": ["r²SCAN single point, 7 runs (12 atoms): from 18 s (128 k-points, light settings) to 50 s (128 k-points, spin-polarised, light settings) on 4 vCPUs (AMD EPYC), summing to 3.8 min.", "r²SCAN single point, 4 runs: from 12 s (12 atoms, 128 k-points, spin-polarised, light settings) to 20 s (24 atoms, 64 k-points, spin-polarised, light settings) on 16 vCPUs (AMD EPYC), summing to 65 s.", "r²SCAN relaxation (12 atoms, 144 k-points, 7 steps): 15 s on 16 vCPUs (AMD EPYC).", "r²SCAN single point with band energies (12 atoms, 168 k-points, bands at 141 k-points): 18 s on 16 vCPUs (AMD EPYC).", "r²SCAN single point with density of states (12 atoms, 64 k-points, 512-point k-mesh for the density of states): 8 s on 16 vCPUs (AMD EPYC).", "r²SCAN+SOC single point with density of states (12 atoms, 64 k-points, 512-point k-mesh for the density of states): 44 s on 16 vCPUs (AMD EPYC).", "Together these used 55 vCPU-minutes."]}}